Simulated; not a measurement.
{"formula": "Sc", "space_group": "R-3m", "property": "altermagnetism and spin splitting", "method": {"name": "r²SCAN", "program": "dft", "known_error": "Its classing of a given order agreed with a second analysis for all 137 antiferromagnets in our tests, so it is as sure as the calculated order and structure."}, "notes": ["The remaining notes are on the crystal's structure and ground state.", "r²SCAN can give a metal moments that are too large, or that the real one lacks, and can choose the wrong order."], "caution": "The crystal's structure or ground state is in some doubt; see the notes after the results.", "values": {"is_altermagnet": false, "largest_spin_moment_within_a_sphere_μB": 0.5}, "structure": {"cell": {"a": 3.279, "c": 24.117}, "sites": [["Sc", "3a", 0, 0, 0], ["Sc", "6c", 0, 0, 0.2224]], "relaxed_in": "r²SCAN", "starting_structure": "a calculated one from the Open Quantum Materials Database"}, "ground_state": {"method": "r²SCAN", "program": "dft", "energy_above_hull_meV_per_atom": 21, "magnetic_order": "antiferromagnetic"}, "notes_on_the_results": {"notes": ["In the calculated order, spins are opposed in 1/6 of the Sc2–Sc2 pairs at 3.28 Å and in half at 4.64 Å. An element's sites are numbered as they come in the structure. The real crystal's pattern can be another.", "It isn't an altermagnet, since a translation takes one spin's atoms to the other's, which makes the two spins' bands the same at every k-point. None of the orders that were searched is one.", "The remaining notes are on the crystal's structure and ground state.", "Another structure of this formula, a measured one (COD 9011704) in space group P6_3/mmc, lies 21 meV per atom below the crystal.", "In its magnetic order, a distortion shifts atoms by up to 0.01 Å, which is averaged out in the structure that is given."]}}